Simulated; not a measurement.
{"formula": "AgZnInSe3", "space_group": "Cm", "property": "point defect", "of": {"defect": "interstitial H"}, "method": {"name": "HSE06 supercell at one k-point, with the atoms held where r²SCAN+rVV10 left them after a search in PBEsol, and corrected for its size", "program": "VASP 6.6.1, with our DFT code for the band gap and the permittivities, and pydefect 0.10.1 for the correction", "known_error": "Hydrogen's levels were 0.09 eV from measured ones on average in eight semiconductors."}, "notes": ["Charges from +1 to −1 were calculated, in a supercell of 48 atoms whose images lie 10.2 Å apart. There, at one mean-value k-point, away from Γ, VASP relaxed twelve defect structures with PBEsol, and then, with r²SCAN+rVV10, the best at each charge that the defect held. A relaxation stops, often at its first step in the second functional, once it is predicted to gain under 4 meV more in the first or 8 meV in the second, and that gain is counted. One that runs out of steps may have up to 50 meV left. The size correction (after Kumagai and Oba) uses a static permittivity of 9.7 to 10.5 by axis, from our DFT code's perturbation theory with r²SCAN. That functional gives this crystal a direct gap of only 0.42 eV, so the permittivity is a rough one, from a coarse k-mesh that avoids the points of high symmetry.", "Only its likeliest places were calculated, so a lower one may have been missed. Only the nearest neighbours are listed, so longer bonds may be left out.", "A shallow level's depth isn't the hybrid's own, since the model takes its mass and permittivity from the study in r²SCAN.", "The remaining notes are on the crystal's structure and ground state.", "r²SCAN+rVV10 puts Cu's and Ag's filled d levels too high, so such a compound's gap is typically 0.6 to 1.1 eV too narrow, and can close."], "values": {"host_band_gap_eV": 0.95, "stable_charges": [1, 0], "transition_levels": [{"charges": "+1/0", "above_valence_band_eV": 0.94, "below_conduction_band_eV": 0.01, "kind": "shallow donor"}]}, "structure": {"cell": {"a": 13.861, "b": 4.132, "c": 5.985, "beta": 115.6}, "sites": [["Ag", "2a", 0, 0, 0], ["Zn", "2a", 0.3405, 0, 0.3465], ["In", "2a", 0.6696, 0, 0.6629], ["Se", "2a", 0.1792, 0, 0.9424], ["Se", "2a", 0.496, 0, 0.2661], ["Se", "2a", 0.8344, 0, 0.5642]], "relaxed_in": "r²SCAN+rVV10", "starting_structure": "a calculated one, made by putting other elements into a structure from the Materials Project or the Crystallography Open Database and relaxing it with the learned potential PET-OMat"}, "ground_state": {"method": "r²SCAN+rVV10", "program": "our DFT code", "energy_above_hull_meV_per_atom": 18, "magnetic_order": "none"}, "notes_on_the_results": {"notes": ["VASP then ran HSE06 on three of the defect's structures and on the perfect cell, with the atoms held. Those are the states that were stable in r²SCAN or might become so, and the hybrid hasn't tested any other charge. The valence-band top is the perfect cell's highest level, moved by r²SCAN's step from its k-point to the true top, and the gap of 1.0 eV is HSE06's by our DFT code.", "As the Fermi level rises through the gap, the defect's charge goes from +1 to 0. (+1/0) is shallow: no deeper state of its electron was found, and a hydrogen-like model with a calculated band mass of 0.1 free-electron masses binds it by roughly 0.014 eV. No negative state was found to be stable in the gap (though the crossing (+1/−1) lies only 0.18 eV inside the conduction band).", "Counting from the valence-band top, the study from r²SCAN+rVV10's energies, in the same gap, has (+1/0) shallow, about 0.014 eV from the conduction-band bottom by a hydrogen-like model.", "At a charge of +1, it has 1 Se at 1.52 Å."]}, "run_times": {"this_property": ["Our DFT code, r²SCAN single point, 2 runs (6 atoms): 14 s (64 k-points) and 22 s (243 k-points) on 4 vCPUs (AMD EPYC).", "Our DFT code, r²SCAN single point with band energies (6 atoms, 144 k-points, bands at 283 k-points): 15 s on 16 vCPUs (AMD EPYC).", "Our DFT code, r²SCAN single point with band energies, 2 runs (6 atoms): 9 s (135 k-points, bands at 4 k-points) and 14 s (144 k-points, bands at 10 k-points) on 4 vCPUs (AMD EPYC).", "Our DFT code, HSE06 single point with band energies (6 atoms, 135 k-points, bands at 1 k-point): 85 s on 16 vCPUs (AMD EPYC).", "Our DFT code, HSE06 single point (6 atoms, 135 k-points): 72 s on 16 vCPUs (AMD EPYC).", "Our DFT code, r²SCAN DFPT permittivity and Born charges with their ground state (6 atoms, 48 k-points): 2.8 min on 4 vCPUs (AMD EPYC).", "Our DFT code, r²SCAN DFPT Γ-point phonons with their ground state (6 atoms, 48 k-points): 4.2 min on 16 vCPUs (AMD EPYC).", "pydefect, finite-size charge corrections, 15 runs: 2 to 3 s each on 4 vCPUs, summing to 37 s.", "Its runs, timed or not, include those on the perfect crystal, and the semilocal search for the defect's structures."]}}